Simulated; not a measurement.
{"formula": "LaCu2GeSi", "space_group": "I4mm", "property": "relaxed structure and formation energy", "method": {"name": "r²SCAN", "program": "dft", "known_error": "On alloys and other crystals with few anions or none in our tests, it missed measured formation enthalpies by 0.05 eV per atom and volumes by 1.5% on average. Its competing phases and elements may have used any of our builds. Put on one zero, their energies agreed within 0.13 meV per atom in nine of ten, but about one magnetic run in fifty ended in another state."}, "notes": ["A learned potential took the relaxation's first steps, and DFT finished it. No distortion of lower symmetry was looked for, except any that an order of spins or orbitals brings, so the crystal may be unstable against one.", "The hull is built from a list of measured and predicted phases of these elements, in the same method. Most of those were relaxed by a learned potential and then loosely by DFT, which in a few left the potential's cell as it was.", "In our tests the cohesive energies of 22 transition metals missed by 0.4 eV per atom on average, and a compound carries its elements' errors in proportion.", "The states at the Fermi level are averaged over about 0.1 eV.", "The formation energy is relative to double hcp La, fcc Cu, diamond Ge and diamond Si.", "Our list of phases has no other structure of this formula, so none was compared."], "structure": {"cell": {"a": 4.188, "c": 10.002}, "sites": [["La", "2a", 0, 0, 0], ["Cu", "4b", 0, 0.5, 0.2454], ["Ge", "2a", 0, 0, 0.378], ["Si", "2a", 0, 0, 0.6272]], "relaxed_in": "r²SCAN", "before_relaxation": {"source": "a calculated one from the Open Quantum Materials Database", "space_group": "I4mm", "cell": {"a": 4.208, "c": 10.06}, "sites": [["La", "2a", 0, 0, 0], ["Cu", "4b", 0, 0.5, 0.2445], ["Ge", "2a", 0, 0, 0.3782], ["Si", "2a", 0, 0, 0.6262]]}}, "values": {"formation_energy_eV_per_atom": -0.608, "energy_above_hull_meV_per_atom": 0, "cohesive_energy_eV_per_atom": 4.66, "band_gap_eV": 0.0, "states_at_fermi_level_per_eV_per_atom": 0.29, "unenhanced_sommerfeld_coefficient_mJ_per_K2_per_mol_of_atoms": 0.68, "density_g_per_cm3": 6.94, "volume_Å3_per_atom": 17.54, "magnetic_order": "none", "dimensions_of_bonding": 3, "is_polar": true, "nearest_neighbours_Å": {"Cu–Si": 2.4, "Cu–Ge": 2.48, "La–Ge": 3.2}, "neighbours": {"La": "4 Ge at 3.20 Å, 4 Si at 3.22 Å and 8 Cu (4 at 3.23 and 4 at 3.30 Å) [1 more Si at 3.73 Å]", "Cu": "2 Si at 2.40 Å, 2 Ge at 2.48 Å, 4 Cu at 2.96 Å and 4 La (2 at 3.23 and 2 at 3.30 Å)", "Ge": "4 Cu at 2.48 Å, 1 Si at 2.49 Å and 4 La at 3.20 Å [1 more La at 3.78 Å]", "Si": "4 Cu at 2.40 Å, 1 Ge at 2.49 Å and 4 La at 3.22 Å [1 more La at 3.73 Å]"}, "lowest_mixture_of_other_formulas": [{"formula": "LaCu2Ge2", "space_group": "I4/mmm", "share_of_atoms": 0.5, "formation_energy_eV_per_atom": -0.601, "structure_is_from": "the Materials Project"}, {"formula": "LaCu2Si2", "space_group": "I4/mmm", "share_of_atoms": 0.5, "formation_energy_eV_per_atom": -0.615, "structure_is_from": "the Materials Project"}], "energy_above_that_mixture_meV_per_atom": 0}, "notes_on_the_results": {"notes": ["The relaxed crystal is itself among the listed phases, one built by analogy with a form of CeCu₂GeSi.", "No lower state came from starting with parallel spins."]}, "run_times": {"relaxation_and_ground_state": ["The learned potential PET-MAD, first guess at the structure, which DFT may not use (5 atoms): 16 s on 4 vCPUs (AMD EPYC).", "r²SCAN single point, 5 runs (5 atoms): from 7 s (400 k-points, light settings) to 15 s (972 k-points) on 4 vCPUs (AMD EPYC), summing to 56 s.", "r²SCAN relaxation (5 atoms, 512 k-points, 5 steps): 17 s on 4 vCPUs (AMD EPYC).", "r²SCAN single point with band energies (5 atoms, 512 k-points, bands at 210 k-points): 23 s on 4 vCPUs (AMD EPYC).", "Together these used 7.5 vCPU-minutes."]}}